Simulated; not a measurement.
{"formula": "AgAlS2", "space_group": "I-42d", "property": "Seebeck coefficient against doping and temperature", "of": {"carriers": "holes"}, "method": {"name": "Boltzmann equation at a constant relaxation time, on r²SCAN's bands with spin–orbit coupling", "program": "The DFT code and BoltzTraP2 26.3.1", "known_error": "In our only tests with gaps over 1 eV in r²SCAN, on three oxides and TiCoSb, whose gaps reach 2.2 eV, it fell short of all 14 measured coefficients, typically by a third."}, "notes": ["BoltzTraP2 interpolated the bands from 351 k-points that symmetry leaves distinct, and misses further points near the edges by about 1 meV.", "Each mass is that of one parabolic band with as many holes and the same conductivity or Seebeck coefficient.", "The values without an axis are for grains of all orientations side by side.", "While one sign of carrier conducts, the coefficient depends on how the relaxation time changes with energy, and not on its length. The second set of values has scattering in proportion to the density of states, which in doped crystals missed measurements by more, nearly always falling short, and sometimes had the wrong sign.", "Doping only moves the Fermi level in the static crystal's bands, which is crude at 10²¹ per cm³. Phonon drag and polarons are left out, and whether the crystal can be so doped or so heated isn't calculated.", "The remaining notes are on the crystal's structure and ground state.", "r²SCAN puts Cu's and Ag's filled d levels too high, so such a compound's gap is typically 0.6 to 1.1 eV too narrow, and can close."], "caution": "Some of these results are doubtful; see the notes after them.", "structure": {"cell": {"a": 5.73, "c": 10.345}, "sites": [["Ag", "4a", 0, 0, 0], ["Al", "4b", 0, 0, 0.5], ["S", "8d", 0.2952, 0.25, 0.125]], "relaxed_in": "r²SCAN", "starting_structure": "a calculated one from the Open Quantum Materials Database"}, "values": {"net_doping_per_cm3": [1e+18, 1e+19, 1e+20, 1e+21], "seebeck_coefficient_microvolt_per_K": {"300 K": [749, 551, 354, 166], "600 K": [801, 603, 404, 204], "900 K": [822, 624, 425, 224]}, "seebeck_coefficient_with_scattering_by_density_of_states_microvolt_per_K": {"300 K": [670, 472, 282, 139], "600 K": [786, 588, 391, 202], "900 K": [821, 623, 425, 228]}, "seebeck_coefficient_by_axis_microvolt_per_K": {"a": {"300 K": [754, 556, 359, 169], "600 K": [803, 605, 406, 206], "900 K": [823, 625, 426, 226]}, "c": {"300 K": [731, 533, 336, 153], "600 K": [794, 595, 397, 199], "900 K": [817, 619, 420, 220]}}, "conductivity_over_relaxation_time_1e18_per_ohm_m_s": {"300 K": [0.012, 0.12, 1.2, 11], "600 K": [0.0094, 0.094, 0.93, 8.8], "900 K": [0.0076, 0.076, 0.76, 7.2]}, "conductivity_over_relaxation_time_by_axis_1e18_per_ohm_m_s": {"a": {"300 K": [0.015, 0.15, 1.4, 13], "600 K": [0.011, 0.11, 1.1, 11], "900 K": [0.0093, 0.093, 0.93, 8.8]}, "c": {"300 K": [0.0077, 0.077, 0.75, 6.3], "600 K": [0.0053, 0.053, 0.53, 4.9], "900 K": [0.0042, 0.042, 0.42, 3.9]}}, "fermi_level_below_the_valence_band_top_eV": {"300 K": [-0.16, -0.1, -0.04, 0.03], "600 K": [-0.37, -0.26, -0.14, -0.01], "900 K": [-0.61, -0.43, -0.25, -0.06]}, "conductivity_mass_in_electron_masses": {"300 K": [2.3, 2.3, 2.3, 2.6], "600 K": [3.0, 3.0, 3.0, 3.2], "900 K": [3.7, 3.7, 3.7, 3.9]}, "seebeck_mass_in_electron_masses": {"300 K": [7.2, 7.2, 7.3, 7.1], "600 K": [5.4, 5.4, 5.4, 5.0], "900 K": [4.3, 4.3, 4.2, 3.9]}, "highest_power_factor_over_relaxation_time_1e10_W_per_m_K2_s": {"300 K": 30, "600 K": 37, "900 K": 36}, "doping_at_that_power_factor_per_cm3": {"300 K": 9e+20, "600 K": 1e+21, "900 K": 1e+21}, "seebeck_coefficient_at_that_power_factor_microvolt_per_K": {"300 K": 172, "600 K": 204, "900 K": 224}, "gap_of_these_bands_eV": 2.49}, "ground_state": {"method": "r²SCAN", "program": "dft", "energy_above_hull_meV_per_atom": 0, "magnetic_order": "none"}, "notes_on_the_results": {"notes": ["The bands have a gap of 2.49 eV, against a gap of 2.50 eV without spin–orbit coupling.", "Within 0.3 eV of their top, the valence bands have maxima at a point near k = (0.57, 0, 0.01) (4 valleys), at Γ (one valley, 0.01 eV lower), at a point near k = (0.31, 0, 0.42) (4 valleys, in one spin–orbit branch, 0.02 eV lower), at a point near k = (0.31, 0, 0.42) (4 valleys, in one spin–orbit branch, 0.02 eV lower) and further off at other points. Here k is in the reciprocal axes of the conventional cell. Valleys with a barrier of under 15 meV between them count as one. Where the coupling parts the spins, a valley that is named for a point may lie beside it.", "The highest power factor is sought among the dopings of 10¹⁷ to 10²¹ per cm³ that give the coefficient the carriers' own sign, and leave the Fermi level within 0.5 eV of the gap. At 600 and 900 K it is still rising at one of those limits.", "The remaining notes are on the crystal's structure and ground state.", "The crystal's relaxation began in space group Cc with 8 atoms in the primitive cell, and ended within 0.03 Å of the higher symmetry of space group I-42d."]}, "run_times": {"this_property": ["r²SCAN+SOC single point with band energies, 3 runs (8 atoms, 60 k-points): from 14 s (bands at 66 k-points) to 43 s (bands at 249 k-points) on 16 vCPUs (AMD EPYC), summing to 76 s.", "BoltzTraP2, band interpolation and Boltzmann transport (8 atoms, 14 bands, 351 irreducible k-points): 8 s on 4 vCPUs (AMD EPYC).", "BoltzTraP2, band interpolation and search for valleys (8 atoms, 14 bands, 351 irreducible k-points): 5 s on 4 vCPUs (AMD EPYC).", "Together these used 21 vCPU-minutes."]}}